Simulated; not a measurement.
{"formula": "Ba2EuPuO6", "space_group": "P2_1/c", "property": "relaxed structure and formation energy", "method": {"name": "r²SCAN", "program": "dft", "known_error": "On compounds of Pa to Cm in our tests, with or without rVV10, it missed over 50 measured formation enthalpies by 0.07 to 0.08 eV per atom and 147 volumes by 2.2% on average."}, "notes": ["A learned potential took the relaxation's first steps, and DFT finished it. No distortion of lower symmetry was looked for, except any that an order of spins or orbitals brings, so the crystal may be unstable against one.", "The values with spin–orbit coupling rest on a further run, with no atom moved and the spins started along c. All the others leave it out. With Pa to Cm we haven't tested the coupling's effect on the formation energy against measurement, and it can differ much between functionals and between programs.", "The hull is built from a list of measured and predicted phases of these elements, in the same method. Most of those were relaxed by a learned potential and then loosely by DFT, which in a few left the potential's cell as it was.", "In our tests the cohesive energies of Th to Cm missed by up to 1 eV per atom.", "The density takes Pu's mass number as 244.", "A label such as O1 counts that element's sites, in the structure's order.", "Through its 9 O, Ba shares faces with 1 Eu and 1 Pu, edges with 6 Ba, 3 Eu and 3 Pu, and corners with 6 Ba. Through its 6 O, Eu shares faces with 2 Ba, edges with 6 Ba, and corners with 6 Pu. Through its 6 O, Pu shares faces with 2 Ba, edges with 6 Ba, and corners with 6 Eu.", "r²SCAN puts Eu's filled 4f levels too high, which narrows the gap of a compound of divalent Eu or closes it, and its volume can be 5% too small. It also binds trivalent Eu too weakly, by about 0.6 eV for each Eu atom beyond its usual error, in our test against measurement.", "A partly filled 5f shell has several states in r²SCAN, and a calculation can end in one that is up to 0.1 eV per atom above the lowest, with another gap and another ranking of the magnetic orders.", "The moments on plutonium are the spins alone, without the orbital moment, which opposes the spin and is usually as large or larger. The real moments on plutonium, and their order, may be quite different, or they may vanish.", "Plutonium has no stable isotope, so this crystal is radioactive.", "Its gap is called direct or indirect in the zone of the magnetic cell, which is twice as large as the crystal's primitive cell and folds its bands. r²SCAN puts the filled 5f levels of plutonium too high and the empty ones too low, so the real gap may be much wider than r²SCAN's, as it was by 1.5 to 2 eV in our tests of three dioxides.", "r²SCAN can choose the wrong magnetic order, or give one to a crystal that really has none."], "caution": "Some of these results are doubtful; see the notes after them.", "values": {"formation_energy_eV_per_atom": -3.178, "energy_above_hull_meV_per_atom": 0, "cohesive_energy_eV_per_atom": 5.83, "band_gap_eV": 0.41, "gap_is_direct": false, "least_direct_gap_eV": 0.48, "density_g_per_cm3": 7.65, "volume_Å3_per_atom": 16.65, "magnetic_order": "antiferromagnetic", "kind_of_order_is_decided_in_this_method": true, "net_moment_μB_per_formula_unit": 0.0, "formation_energy_with_spin_orbit_eV_per_atom": -3.223, "band_gap_with_spin_orbit_eV": 0.36, "dimensions_of_bonding": 3, "is_polar": false, "nearest_neighbours_Å": {"Pu–O": 2.14, "Eu–O": 2.3, "Ba–O": 2.69}, "neighbours": {"Ba": "9 O at 2.69 to 3.31 Å [3 more O at 3.50 to 3.55 Å]", "Eu": "6 O (2 at 2.30, 2 at 2.31 and 2 at 2.32 Å) [EuO₆ octahedron]", "Pu": "6 O at 2.14 Å [PuO₆ octahedron]", "O1": "1 Pu at 2.14 Å, 1 Eu at 2.32 Å and 3 Ba (1 at 2.69, 1 at 2.94 and 1 at 3.31 Å)", "O2": "1 Pu at 2.14 Å, 1 Eu at 2.30 Å and 3 Ba (1 at 2.77, 1 at 2.90 and 1 at 3.22 Å)", "O3": "1 Pu at 2.14 Å, 1 Eu at 2.31 Å and 3 Ba (1 at 2.74, 1 at 2.90 and 1 at 3.21 Å)"}, "shortest_distances_of_other_pairs_Å": {"Ba–Pu": 3.69, "Ba–Eu": 3.69}, "lowest_mixture_of_other_formulas": [{"formula": "Ba3PuO6", "space_group": "P2_1/c", "share_of_atoms": 0.5, "formation_energy_eV_per_atom": -3.014, "structure_is_by_analogy": true}, {"formula": "Eu2O3", "space_group": "Ia-3", "share_of_atoms": 0.25, "formation_energy_eV_per_atom": -3.137}, {"formula": "BaPuO3", "space_group": "Pnma", "share_of_atoms": 0.25, "formation_energy_eV_per_atom": -3.34, "structure_is_from": "the Materials Project"}], "energy_above_that_mixture_meV_per_atom": -52}, "structure": {"cell": {"a": 6.211, "b": 6.16, "c": 10.676, "beta": 125.38}, "sites": [["Ba", "4e", 0.2567, 0.016, 0.7502], ["Eu", "2a", 0, 0, 0], ["Pu", "2d", 0.5, 0, 0.5], ["O", "4e", 0.1867, 0.0142, 0.2608], ["O", "4e", 0.2805, 0.7227, 0.0387], ["O", "4e", 0.3219, 0.2388, 0.0425]], "relaxed_in": "r²SCAN", "before_relaxation": {"source": "a guess, made by putting other elements into another crystal's structure, and relaxing or resizing it with learned potentials", "space_group": "P2_1/c", "cell": {"a": 6.195, "b": 6.166, "c": 10.66, "beta": 125.29}, "sites": [["Ba", "4e", 0.2565, 0.0171, 0.7497], ["Eu", "2a", 0, 0, 0], ["Pu", "2d", 0.5, 0, 0.5], ["O", "4e", 0.188, 0.0146, 0.2628], ["O", "4e", 0.2807, 0.7173, 0.0395], ["O", "4e", 0.3266, 0.239, 0.0425]]}}, "notes_on_the_results": {"notes": ["The formation energy is relative to bcc Ba, distorted bcc Eu (antiferromagnetic in r²SCAN), distorted δ-Pu (not its usual form, antiferromagnetic in r²SCAN, unlike the real metal) and O₂ molecules.", "Learned potentials relaxed some other structures of this formula and put them higher, and DFT didn't calculate them, so one may still be lower. The nearest is in space group Fm-3m, and is estimated to lie about 40 meV per atom higher.", "The relaxed crystal is itself among the listed phases, one built by analogy with a form of Ba₂CaUO₆.", "Its Eu has a moment of about 6 μB, which marks it as trivalent, or nearly so. The real trivalent ion has no moment in its ground state, since its orbital moment, which is left out here, cancels its spin. r²SCAN also puts its one empty majority-spin 4f level at or just above the Fermi level, which closes any real gap or makes it far too narrow.", "Spin–orbit coupling changes the gap by at most a third, and on average narrows the direct gaps by under a third of the least one, so the bands are taken not to be inverted by it. Its band edges weren't searched for again with spin–orbit coupling, so its gap with that may be too wide."]}, "run_times": {"relaxation_and_ground_state": ["The learned potential PET-OMat, first guess at the structure, which DFT may not use (20 atoms): 9 s on 4 vCPUs (Intel Xeon).", "r²SCAN single point, with its SCF unconverged (20 atoms, 36 k-points, spin-polarised): 9.2 min on 4 vCPUs (Intel Xeon).", "r²SCAN single point, with its SCF unconverged, 4 runs (spin-polarised): from 2.8 min (20 atoms, 72 k-points, light settings) to 25 min (40 atoms, 72 k-points) on 16 vCPUs (Intel Xeon), summing to 55 min.", "r²SCAN single point, 90 runs (spin-polarised): from 2.6 min (40 atoms, 32 k-points, light settings) to 49 min (20 atoms, 120 k-points) on 16 vCPUs, summing to 18 h.", "r²SCAN single point, 2 runs (40 atoms, 72 k-points, spin-polarised): 25 to 40 min each on 32 vCPUs (Intel Xeon).", "r²SCAN relaxation, with its SCF unconverged, 16 runs (spin-polarised): from 2.3 min (20 atoms, 60 k-points) to 29 min (40 atoms, 72 k-points) on 16 vCPUs, summing to 2.3 h.", "r²SCAN relaxation, 17 runs (spin-polarised): from 9.7 min (20 atoms, 108 k-points, 2 steps) to 1.9 h (40 atoms, 72 k-points, 7 steps) on 32 vCPUs (Intel Xeon), summing to 13 h.", "r²SCAN relaxation, 4 runs (20 atoms, 60 k-points, spin-polarised): from 5.3 min (11 steps) to 33 min (17 steps) on 16 vCPUs, summing to 57 min.", "r²SCAN single point with band energies, 3 runs (40 atoms, spin-polarised): from 8.7 min (16 k-points, bands at 12 k-points) to 25 min (60 k-points, bands at 76 k-points) on 16 vCPUs (Intel Xeon), summing to 54 min.", "r²SCAN+SOC single point with band energies (40 atoms, 16 k-points, bands at 12 k-points): 70 min on 16 vCPUs (Intel Xeon).", "Together these used 832 vCPU-hours."]}}